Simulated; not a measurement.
{"material": "amorphous SiO₂/largely crystalline HfO₂ with an oxide layer of 75% Mo and 25% Sc", "family": "dipole layers between amorphous silica and largely crystalline hafnia", "design": {"dopant": "Sc", "codopant": "Mo", "share": 75}, "added_cations_1e14_per_cm2": {"Mo": 5.44, "Sc": 1.81}, "method": "Learned potentials made this structure. NEP89 quenched the two films, and PET-MAD relaxed them, and then, with every mass set to 25 u, melted the middle of the stack at 5000 K, held it at 3200 K for 4.5 ps, cooled it to 1400 K in 9 ps and then to 100 K, and relaxed it. r²SCAN at 500 eV (PAW, Γ point, dipole correction) then relaxed it for up to 12 steps, towards 0.12 eV/Å. Atoms tagged 0 stayed where the potentials put them, and those tagged 2 moved as one body. The undoped stacks' and crystalline oxides' values were calculated beforehand in the DFT code, with the same PAW files. A threshold shift is the vacuum step of a blank, which is the same stack with a layer of HfO₂, less this stack's.", "check_against_measurements": "This method missed its check: for six elements, differences between mean shifts were 0.32 V off, where 0.25 was allowed and predicting no change gives 0.44. That supports a large change's direction, and not its size. The other quantities are unchecked. No measured shift was compared for Mo. Measured with Sc alone, in other stacks: −0.05 V for a whole film of its oxide, with fixed charge taken out (Adachi et al., ECS Transactions 11(4), 157, 2007).", "limits": "There is no silicon channel, gate metal or fixed charge, and the layer was put at the interface by hand. The potentials have no explicit long-range electrostatics. PET-MAD's energies favour large dipoles more than r²SCAN's do, so it probably exaggerates differences between layers. The slab's free faces can set its gap. The melt's height is fixed by an assumed volume for each oxide, which the added thickness mostly repeats.", "note": "This is one small glass. Its step scatters from glass to glass by 0.6 to 1.2 V, depending on the layer, so only the mean of many is a prediction. A state's shares are as the DFT code divides it among the atoms, and another division would give other shares.", "zero_of_the_shifts": "The blank only adds HfO₂ to HfO₂, which should shift nothing, yet its vacuum step lies 0.26 ± 0.05 V from that of the stack with no layer, for an unknown cause. So the zero of these shifts is unsure by about that much, and those from the blank were mostly more negative than the measured ones. This layer's mean shift is negative from the blank and positive from the stack with no layer, so the calculation doesn't show which way it moves a threshold.", "threshold_shift_of_all_cells_V": {"mean": -0.142, "standard_error": 0.07, "cells": 127, "mean_from_the_stack_with_no_layer": 0.121}, "r2SCAN": {"vacuum_step_hafnia_less_silica_eV": -1.001, "slab_gap_eV": 2.389, "highest_filled_state_shares": {"O": 0.96, "Si": 0.0, "Hf": 0.04, "Mo": 0.0, "Sc": 0.0}, "lowest_empty_state_shares": {"O": 0.35, "Si": 0.0, "Hf": 0.05, "Mo": 0.59, "Sc": 0.01}, "threshold_shift_V": -0.427, "largest_force_left_eV_per_angstrom": 0.088, "dopants": {"Mo": {"effective_coordination_number": 3.98, "oxygen_bond_angstrom": 1.792, "share_of_its_oxygens_on_Si": 0.12, "share_of_its_oxygens_on_Hf": 0.65}, "Sc": {"effective_coordination_number": 4.66, "oxygen_bond_angstrom": 2.047, "share_of_its_oxygens_on_Si": 0.3, "share_of_its_oxygens_on_Hf": 0.4}}, "Si_O_Si_bridges": 45, "oxygens_on_one_Si": 6, "O_O_bonds": 0}, "structure_from_the_learned_potentials": {"cell_angstrom": [10.5, 10.5, 30.0], "elements": "O Si Si Si O O O Si O O O Si Si O Si O Si Si Si O Si O O Si O O O Si Si O O O O O Si O O Si O O Si O O O O Si O O Si O O O O Si O Si O O O Si Si O O Si O O O O O O O O O O O O O O O Hf O O O Hf O O O Hf O O Hf O Hf O O O O Hf O O O Hf O O Hf O O Hf Hf Hf O O O Hf O Hf O O O O O Hf Hf Hf Hf O O O Hf Hf O O Hf O O O Hf Hf Hf O Hf O O O O O Mo O O Mo O O O Sc O Mo O O O Mo O O Mo Sc O O O O O O O Mo O", "tags": "00111100000110111001000110100110001110100111110011010100111110001101111012212111111212121221211121122221122121122121221212122111122212221121222111111111111111111111111111111", "positions_angstrom": [[3.377, 3.662, 5.726], [4.443, 4.417, 6.71], [7.198, 6.64, 8.862], [2.701, 0.112, 11.684], [7.692, 9.98, 11.178], [1.609, 6.926, 11.818], [4.053, 10.207, 8.175], [3.452, 9.07, 7.172], [10.32, 10.194, 5.54], [0.429, 7.787, 6.823], [9.6, 4.135, 7.037], [4.745, 8.776, 12.092], [4.723, 10.417, 9.619], [0.727, 4.237, 5.082], [7.16, 5.435, 11.603], [3.584, 0.69, 10.462], [0.809, 8.145, 11.074], [1.226, 7.245, 8.171], [0.24, 4.218, 8.156], [3.34, 5.036, 12.865], [5.361, 7.169, 6.654], [0.87, 9.965, 7.994], [9.397, 2.346, 5.049], [8.72, 9.058, 10.332], [0.693, 1.337, 9.833], [4.699, 8.564, 6.268], [8.308, 2.036, 10.384], [9.644, 3.925, 5.45], [10.428, 0.563, 8.67], [1.656, 9.495, 11.216], [9.243, 10.142, 9.252], [4.219, 6.012, 6.587], [7.773, 5.666, 7.682], [6.551, 6.678, 5.662], [1.259, 2.328, 10.984], [4.671, 3.291, 10.739], [9.934, 3.908, 9.496], [0.819, 9.331, 6.494], [5.99, 4.832, 12.537], [2.749, 7.837, 8.009], [1.814, 3.294, 5.929], [8.15, 7.793, 9.483], [1.986, 1.469, 12.171], [3.678, 9.824, 12.709], [7.658, 6.854, 12.235], [3.052, 6.18, 11.719], [6.019, 4.172, 6.317], [0.948, 5.666, 8.267], [7.139, 0.986, 10.842], [6.096, 0.76, 9.584], [9.992, 1.498, 7.416], [9.784, 8.511, 11.465], [1.41, 1.772, 5.518], [3.634, 4.039, 9.797], [2.364, 9.515, 6.043], [7.235, 5.285, 6.172], [4.218, 7.232, 12.267], [2.164, 3.41, 10.201], [0.629, 7.781, 9.538], [9.216, 3.306, 10.809], [7.108, 7.738, 13.451], [4.112, 3.984, 8.234], [5.928, 7.349, 8.182], [10.37, 1.303, 5.835], [6.696, 5.705, 10.086], [10.477, 2.937, 11.755], [1.483, 3.366, 7.527], [6.43, 1.574, 12.15], [4.96, 9.042, 10.508], [8.386, 4.41, 11.611], [3.405, 5.622, 10.256], [8.346, 4.826, 5.056], [1.576, 1.387, 21.313], [3.378, 5.458, 23.134], [10.377, 0.207, 23.131], [8.366, 1.609, 21.339], [6.877, 7.986, 22.944], [3.618, 8.13, 18.59], [10.164, 7.496, 19.757], [3.31, 7.498, 20.632], [9.048, 4.026, 21.012], [2.159, 9.248, 20.801], [5.233, 1.32, 21.354], [10.378, 3.984, 24.519], [3.869, 5.575, 19.546], [8.626, 2.691, 24.891], [6.883, 0.155, 18.374], [1.627, 1.321, 23.413], [3.367, 2.202, 16.613], [5.126, 7.943, 24.899], [3.378, 3.983, 24.516], [3.708, 6.458, 15.202], [5.129, 1.32, 23.413], [1.312, 0.219, 16.233], [1.655, 6.491, 21.28], [9.064, 8.23, 16.923], [3.376, 2.732, 22.93], [5.471, 9.04, 18.176], [5.146, 7.075, 21.33], [1.631, 5.131, 24.95], [3.377, 0.205, 23.128], [8.627, 6.576, 23.431], [1.627, 2.69, 24.884], [5.094, 9.696, 20.082], [2.57, 4.025, 18.936], [8.628, 10.387, 24.947], [10.378, 5.46, 23.138], [7.067, 7.623, 20.806], [10.376, 9.24, 24.526], [0.151, 7.138, 17.781], [9.331, 2.709, 18.644], [5.127, 2.689, 24.885], [10.37, 2.736, 22.932], [10.327, 5.629, 20.628], [5.128, 5.13, 24.949], [0.136, 9.272, 20.6], [10.368, 7.987, 22.945], [8.625, 7.944, 24.906], [8.56, 6.47, 21.377], [6.876, 2.734, 22.931], [6.83, 7.877, 18.893], [8.627, 1.324, 23.416], [6.849, 0.395, 20.409], [5.13, 6.572, 23.427], [6.879, 3.983, 24.519], [5.024, 4.102, 14.798], [6.808, 2.35, 19.495], [1.672, 5.968, 18.332], [10.272, 2.27, 20.612], [3.378, 9.239, 24.523], [6.879, 5.459, 23.136], [1.629, 10.386, 24.944], [3.364, 0.76, 20.554], [5.126, 10.386, 24.945], [1.625, 7.944, 24.898], [8.629, 5.132, 24.951], [7.612, 2.049, 17.623], [7.196, 3.524, 21.029], [6.878, 9.238, 24.525], [1.788, 7.931, 16.567], [1.628, 6.573, 23.427], [6.878, 0.206, 23.131], [3.375, 7.984, 22.942], [0.977, 3.936, 20.199], [5.43, 6.614, 17.368], [6.404, 5.079, 19.945], [8.153, 9.309, 15.908], [3.523, 2.515, 19.649], [4.045, 9.968, 16.5], [4.754, 5.617, 14.09], [8.1, 9.351, 20.884], [1.142, 3.433, 17.405], [6.052, 8.867, 13.006], [3.215, 6.624, 17.244], [8.853, 3.202, 16.244], [2.076, 9.719, 17.349], [3.968, 4.51, 17.405], [6.28, 6.706, 14.416], [9.605, 5.375, 18.647], [10.008, 4.088, 17.262], [6.074, 1.645, 16.234], [0.72, 9.118, 18.453], [5.486, 5.122, 18.298], [5.098, 2.884, 12.567], [8.583, 0.466, 16.231], [4.229, 1.59, 14.054], [8.305, 8.576, 14.203], [10.136, 0.444, 19.848], [6.476, 9.061, 16.239], [10.253, 5.607, 16.307], [2.754, 0.27, 18.643], [4.414, 1.201, 15.77], [6.617, 3.997, 17.524]]}, "structure_after_r2SCAN": {"cell_angstrom": [10.5, 10.5, 30.0], "elements": "O Si Si Si O O O Si O O O Si Si O Si O Si Si Si O Si O O Si O O O Si Si O O O O O Si O O Si O O Si O O O O Si O O Si O O O O Si O Si O O O Si Si O O Si O O O O O O O O O O O O O O O Hf O O O Hf O O O Hf O O Hf O Hf O O O O Hf O O O Hf O O Hf O O Hf Hf Hf O O O Hf O Hf O O O O O Hf Hf Hf Hf O O O Hf Hf O O Hf O O O Hf Hf Hf O Hf O O O O O Mo O O Mo O O O Sc O Mo O O O Mo O O Mo Sc O O O O O O O Mo O", "tags": "00111100000110111001000110100110001110100111110011010100111110001101111012212111111212121221211121122221122121122121221212122111122212221121222111111111111111111111111111111", "positions_angstrom": [[3.377, 3.662, 5.726], [4.443, 4.417, 6.71], [7.196, 6.641, 8.872], [2.682, 0.134, 11.675], [7.686, 10.003, 11.17], [1.6, 6.943, 11.819], [4.053, 10.207, 8.175], [3.452, 9.07, 7.172], [10.32, 10.194, 5.54], [0.429, 7.787, 6.823], [9.6, 4.135, 7.037], [4.723, 8.81, 12.1], [4.711, 10.434, 9.622], [0.727, 4.237, 5.082], [7.142, 5.479, 11.673], [3.561, 0.707, 10.449], [0.799, 8.157, 11.071], [1.226, 7.245, 8.171], [0.24, 4.218, 8.156], [3.299, 5.096, 12.931], [5.361, 7.169, 6.654], [0.87, 9.965, 7.994], [9.397, 2.346, 5.049], [8.709, 9.071, 10.331], [0.689, 1.354, 9.825], [4.699, 8.564, 6.268], [8.297, 2.061, 10.389], [9.644, 3.925, 5.45], [10.428, 0.563, 8.67], [1.643, 9.51, 11.207], [9.243, 10.151, 9.254], [4.219, 6.012, 6.587], [7.773, 5.666, 7.682], [6.551, 6.678, 5.662], [1.245, 2.35, 10.978], [4.667, 3.306, 10.762], [9.916, 3.932, 9.493], [0.819, 9.331, 6.494], [5.963, 4.877, 12.597], [2.749, 7.837, 8.009], [1.814, 3.294, 5.929], [8.151, 7.805, 9.476], [1.968, 1.489, 12.166], [3.659, 9.865, 12.71], [7.648, 6.88, 12.352], [3.047, 6.204, 11.745], [6.019, 4.172, 6.317], [0.948, 5.666, 8.267], [7.13, 1.011, 10.847], [6.082, 0.779, 9.594], [9.992, 1.498, 7.416], [9.774, 8.521, 11.46], [1.41, 1.772, 5.518], [3.639, 4.05, 9.808], [2.364, 9.515, 6.043], [7.235, 5.285, 6.172], [4.195, 7.27, 12.291], [2.162, 3.426, 10.201], [0.629, 7.785, 9.537], [9.194, 3.339, 10.811], [7.055, 7.791, 13.538], [4.112, 3.984, 8.234], [5.928, 7.349, 8.182], [10.37, 1.303, 5.835], [6.7, 5.762, 10.141], [10.462, 2.963, 11.745], [1.483, 3.366, 7.527], [6.43, 1.596, 12.158], [4.938, 9.062, 10.514], [8.365, 4.441, 11.621], [3.412, 5.629, 10.288], [8.346, 4.826, 5.056], [1.403, 1.68, 21.57], [3.189, 5.801, 23.399], [10.188, 0.55, 23.396], [8.185, 1.933, 21.598], [6.688, 8.328, 23.209], [3.519, 8.383, 18.779], [9.971, 7.79, 19.985], [3.156, 7.757, 20.823], [8.855, 4.345, 21.281], [2.044, 9.548, 21.011], [5.047, 1.629, 21.612], [10.189, 4.327, 24.785], [3.743, 5.822, 19.869], [8.437, 3.034, 25.156], [6.784, 0.451, 18.619], [1.438, 1.664, 23.678], [3.189, 2.461, 16.506], [4.938, 8.286, 25.164], [3.189, 4.326, 24.781], [3.609, 6.513, 15.322], [4.94, 1.663, 23.679], [1.171, 0.484, 16.498], [1.465, 6.83, 21.527], [8.988, 8.459, 17.088], [3.187, 3.075, 23.195], [5.356, 9.354, 18.399], [4.961, 7.399, 21.588], [1.442, 5.474, 25.215], [3.188, 0.548, 23.393], [8.438, 6.919, 23.696], [1.438, 3.033, 25.149], [4.975, 10.002, 20.305], [2.404, 4.362, 19.294], [8.439, 10.73, 25.212], [10.189, 5.803, 23.403], [6.874, 7.957, 21.055], [10.188, 9.583, 24.791], [0.031, 7.404, 18.031], [9.165, 3.004, 18.934], [4.938, 3.032, 25.151], [10.181, 3.079, 23.198], [10.125, 5.952, 20.91], [4.939, 5.472, 25.214], [0.027, 9.558, 20.817], [10.18, 8.33, 23.21], [8.436, 8.287, 25.171], [8.363, 6.806, 21.638], [6.687, 3.076, 23.196], [6.662, 8.164, 19.127], [8.438, 1.666, 23.681], [6.676, 0.715, 20.66], [4.941, 6.915, 23.692], [6.69, 4.326, 24.784], [4.989, 4.211, 14.92], [6.643, 2.66, 19.737], [1.602, 6.299, 18.58], [10.089, 2.572, 20.879], [3.189, 9.582, 24.788], [6.69, 5.802, 23.401], [1.44, 10.729, 25.21], [3.194, 1.047, 20.807], [4.937, 10.728, 25.21], [1.436, 8.287, 25.163], [8.44, 5.474, 25.216], [7.461, 2.332, 17.873], [7.016, 3.838, 21.283], [6.689, 9.581, 24.79], [1.692, 8.208, 16.767], [1.439, 6.916, 23.693], [6.689, 0.548, 23.396], [3.186, 8.326, 23.207], [0.797, 4.252, 20.523], [5.287, 6.814, 17.606], [6.266, 5.376, 20.161], [8.025, 9.459, 16.033], [3.33, 2.789, 19.893], [3.922, 10.226, 16.67], [4.661, 5.7, 14.194], [7.889, 9.671, 21.133], [1.025, 3.684, 17.751], [6.034, 8.913, 13.001], [3.1, 6.877, 17.377], [8.763, 3.414, 16.52], [1.973, 9.976, 17.576], [3.783, 4.727, 17.7], [6.178, 6.794, 14.493], [9.512, 5.649, 18.904], [9.902, 4.337, 17.534], [5.928, 1.879, 16.489], [0.63, 9.376, 18.703], [5.327, 5.328, 18.532], [5.132, 2.93, 12.594], [8.422, 0.62, 16.284], [4.314, 1.658, 14.11], [8.186, 8.651, 14.348], [9.97, 0.727, 20.114], [6.36, 9.238, 16.461], [10.186, 5.836, 16.57], [2.684, 0.521, 18.858], [4.326, 1.414, 15.868], [6.476, 4.237, 17.729]]}, "run_times": ["melt and quench of 2 cells with the learned potential PET-MAD, 64 runs (173 atoms): 3,276 to 6,754 s each on 4 vCPUs (AMD EPYC).", "r²SCAN relaxation, 128 runs (173 atoms): 110 to 1,056 s each on 16 vCPUs (AMD EPYC, Intel Xeon).", "HSE06 single point, 4 runs (173 atoms): 512 to 878 s each on 16 vCPUs (AMD EPYC, Intel Xeon)."]}